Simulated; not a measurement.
{"formula": "MgInAlTe4", "space_group": "I-4", "property": "point defect", "of": {"defect": "N on Te's site"}, "method": {"name": "r²SCAN+rVV10 supercell at one k-point, searched from several starting structures in PBEsol, corrected for its size, and set against HSE06's band edges", "program": "VASP 6.6.1, with our DFT code for the band edges and the permittivity, and pydefect 0.10.1 for the correction", "known_error": "Twenty-four acceptors' levels were 0.26 eV from measured ones on average, and mostly too deep, and localised holes were up to 0.8 eV too deep; formation energies were 0.5 eV off for Schottky and Frenkel pairs, nearly all in halides, and a like calculation of neutral oxygen vacancies was 0.8 eV off."}, "notes": ["Charges from +3 to −1 were calculated, in a supercell of 56 atoms whose images lie 12.4 Å apart. There, at one mean-value k-point, away from Γ, VASP relaxed 16 defect structures with PBEsol, and then, with r²SCAN+rVV10, the best at each charge that the defect held. A relaxation stops, often at its first step in the second functional, once it is predicted to gain under 4 meV more in the first or 8 meV in the second, and that gain is counted. One that runs out of steps may have up to 50 meV left. The size correction (after Kumagai and Oba) uses a static permittivity of 9.2 to 10.1 by axis.", "N₂ is taken as no richer than at 1000 K and 1 bar, and all else is at 0 K.", "Only the nearest neighbours are listed, so longer bonds may be left out.", "The remaining notes are on the crystal's structure and ground state.", "The gap in r²SCAN+rVV10 is typically 20 to 30% too narrow, by our tests.", "With spin–orbit coupling a gap in r²SCAN+rVV10 is usually too narrow, so it needn't be nearer the real one than the gap without."], "caution": "Some of these results are doubtful; see the notes after them.", "structure": {"cell": {"a": 6.198, "c": 12.212}, "sites": [["Mg", "2a", 0, 0, 0], ["In", "2c", 0, 0.5, 0.25], ["Al", "2b", 0, 0, 0.5], ["Te", "8g", 0.2144, 0.2608, 0.6303]], "relaxed_in": "r²SCAN+rVV10", "starting_structure": "a calculated one, made by putting other elements into a structure from the Materials Project or the Crystallography Open Database and relaxing it with the learned potential PET-OMat"}, "values": {"host_band_gap_eV": 2.18, "stable_charges": [0, -1], "further_charges_may_be_stable": true, "transition_levels": [{"charges": "0/-1", "above_valence_band_eV": 0.41, "below_conduction_band_eV": 1.77, "kind": "hole localised at the defect"}], "formation_energy_with_fermi_level_at_valence_band_top_eV": {"0": 3.96, "-1": 4.37}, "formation_energy_with_fermi_level_in_mid_gap_eV": 3.28, "growth_for_these_energies": {"favours_the_defect": "most", "chemical_potentials_from_elements_at_0_K_eV": {"N": -2.01, "Te": -0.01}, "in_equilibrium_with": ["solid MgIn₂Te₄ from the Materials Project", "solid AlN from the Materials Project", "solid MgTe₂ from the Materials Project"]}, "unpaired_electrons": {"0": 1, "-1": 0}, "capture_of_a_carrier": {"charge_before": 0, "captures": "electron", "zero_phonon_line_eV": 1.77, "relaxation_energy_eV": 0.26, "mean_phonon_energy_meV": 39, "huang_rhys_factor": 6.8, "classical_barrier_to_nonradiative_capture_eV": 2.15, "emission_peak_if_radiative_eV": 1.51, "emission_width_at_300_K_eV": 0.3}}, "ground_state": {"method": "r²SCAN+rVV10", "program": "our DFT code", "energy_above_hull_meV_per_atom": 0, "magnetic_order": "none"}, "notes_on_the_results": {"notes": ["Aligned by the mean electrostatic potential, HSE06's valence-band top lies 0.25 eV below r²SCAN+rVV10's, and its conduction-band bottom 0.18 eV above r²SCAN+rVV10's, whose gap is 1.75 eV with the supercell's settings. These values leave out spin–orbit coupling, which narrows the ground state's gap by 0.24 eV. Unless it is said below, a deep level stays put while those edges move, so its depth changes by that edge's shift.", "At the level (0/−1) the hole is localised on a single N (one with 1 Al, 1 In and 1 Mg neighbours). Its energy is taken from the orbital that it empties, in the distorted cell with that orbital filled, since r²SCAN would spread it out, and moves with the valence-band top from r²SCAN to HSE06. It isn't known whether the defect can turn positive, since no starting structure put a second hole into the first one's distortion.", "At a charge of −1, it has 1 Al at 1.80 Å, 1 Mg at 2.00 Å and 1 In at 2.11 Å, where Te had 1 Al at 2.63 Å, 1 Mg at 2.80 Å and 1 In at 2.81 Å, and lies 0.8 Å off the site. At a charge of 0 the defect has the localised hole. 61% of its orbital is on one N, with 15% in all on two Te nearby. The N's bond to Al, of 1.80 Å, lengthens by 0.06 Å, its bond to Mg, of 2.00 Å, lengthens by 0.08 Å, and its bond to In, of 2.11 Å, lengthens by 0.05 Å.", "At a charge of 0 the defect can capture an electron from the conduction-band bottom, which frees 1.77 eV. The atoms then move, by 2.6 amu^½ Å in mass-weighted distance, and give 0.26 eV to phonons, so the emission peaks at 1.51 eV. Of that relaxation, 0.05 eV is the correction for the cell's size, mostly for the ions' polarisation beyond it. The motion and its forces are only those within the cell. By the forces that set off that motion, the phonons' mean energy is 39 meV, and so the Huang–Rhys factor is 6.8. That makes the band 0.24 eV wide at half its height in the cold, and 0.30 eV at 300 K. The two states' parabolas cross 2.1 eV up, which is the classical barrier to capture without light. Any error in HSE06's gap passes into these energies. Stiff modes rule the phonons' mean energy, so the Huang–Rhys factor is a lower bound. In our tests in GaN, this method's emission peaks were 0.15 to 0.9 eV too low.", "With the Fermi level at the valence-band top, the formation energy is 5.00 eV at a charge of +1. By these runs that charge is never stable, and in a larger cell the defect may not keep it."]}, "run_times": {"this_property": ["Our DFT code, r²SCAN single point, 2 runs (7 atoms): 9 s (36 k-points) and 17 s (200 k-points) on 4 vCPUs (AMD EPYC).", "Our DFT code, r²SCAN single point with band energies, 2 runs (7 atoms, 36 k-points): 12 s (bands at 27 k-points) and 20 s (bands at 62 k-points) on 4 vCPUs (AMD EPYC).", "Our DFT code, HSE06 single point with band energies (7 atoms, 4×4×4 k-mesh, bands at 2 k-points): 43 s on 16 vCPUs (AMD EPYC).", "Our DFT code, r²SCAN single point with band energies (7 atoms, 75 k-points, bands at 4 k-points): 11 s on 4 vCPUs (Intel Xeon 6975P-C).", "Our DFT code, r²SCAN DFPT Γ-point phonons, permittivity and Born charges with their ground state (7 atoms, 75 k-points, 7×7×7 k-mesh for the density and further k-points of its own for the field's response): 2.9 min on 4 vCPUs (AMD EPYC).", "pydefect, finite-size charge corrections, 23 runs: 2 to 5 s each on 4 vCPUs, summing to 66 s.", "Its runs, timed or not, include those on the perfect crystal, and any on an element, but not those behind its hull of competing phases."]}}